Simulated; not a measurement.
{"formula": "CrV4S8", "space_group": "P6_3/mmc", "property": "band gap", "method": {"name": "HSE06, without phonons or spin–orbit coupling", "program": "dft", "known_error": "In our tests on 44 magnetic insulators of 3d metals, HSE06 missed the measured gap, mostly an edge of absorption, by 0.7 eV on average, and was usually too wide."}, "notes": ["Whether the gap is direct is judged in the zone of the magnetic cell, which is twice as large as the crystal's primitive cell and folds its bands.", "HSE06 can open a false gap in a magnetic chalcogenide, pnictide or intermetallic compound of V, Cr, Fe, Co or Ni that is really a metal, or make a real gap far too wide: in one of our tests three times the measured one.", "The remaining notes are on the crystal's structure and ground state.", "r²SCAN can choose the wrong magnetic order, or give one to a crystal that really has none."], "caution": "The crystal's structure or ground state is in some doubt; see the notes after the results.", "values": {"band_gap_eV": 0.96, "gap_type": "direct", "least_direct_gap_eV": 0.96}, "structure": {"cell": {"a": 6.43, "c": 11.896}, "sites": [["Cr", "2a", 0, 0, 0], ["V", "2b", 0, 0, 0.25], ["V", "6h", 0.4925, 0.985, 0.25], ["S", "4f", "1/3", "2/3", 0.1242], ["S", "12k", 0.1662, 0.3324, 0.6277]], "relaxed_in": "r²SCAN", "starting_structure": "a guess, made by putting other elements into another crystal's structure, and relaxing or resizing it with learned potentials"}, "ground_state": {"method": "r²SCAN", "program": "dft", "energy_above_hull_meV_per_atom": 44, "band_gap_eV": 0.27, "magnetic_order": "antiferromagnetic"}, "notes_on_the_results": {"notes": ["The remaining notes are on the crystal's structure and ground state.", "In its magnetic order, a distortion shifts atoms by up to 0.03 Å, which is averaged out in the structure that is given.", "Calculated moments can open a gap as narrow as this crystal's in one that is really a metal, as r²SCAN's do in TaSe₂, though a real gap may also be wider."]}, "run_times": {"this_property": ["HSE06 single point with band energies, 2 runs (52 atoms, 8 k-points, bands at 4 k-points, spin-polarised): 2.7 to 5.0 min each on 32 vCPUs (AMD EPYC).", "PBEsol+U single point, 4 runs (52 atoms, 4 k-points, spin-polarised): 28 to 35 s each on 4 vCPUs (AMD EPYC), summing to 2.1 min.", "PBEsol+U search for the lowest filling of the orbitals (52 atoms, 4 k-points, spin-polarised, light settings): 2.7 min on 16 vCPUs (AMD EPYC).", "PBEsol+U single point, with its SCF unconverged, 2 runs (52 atoms, 4 k-points, spin-polarised): 3.7 to 5.7 min each on 4 vCPUs (AMD EPYC).", "PBEsol+U single point (52 atoms, 4 k-points, spin-polarised): 4.7 min on 16 vCPUs (AMD EPYC).", "PBEsol+U single point (52 atoms, 4 k-points, spin-polarised): 1.8 min on 4 vCPUs (AMD EPYC).", "HSE06 single point with band energies (52 atoms, 8 k-points, bands at 4 k-points, spin-polarised): 31 min on 32 vCPUs (AMD EPYC).", "Together these used 24 vCPU-hours."]}}